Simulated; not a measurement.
{"series": "The asymmetric 45.0° tilt boundary about [110], (-2 2 7)/(-5 5 3) in cubic conductors", "what_changes": "the conductor", "about": "These values are gathered from the members' own records, and the series may have further members that aren't given here. A pair of members is compared in the methods that have both. The methods disagree on it if two put it in opposite orders, each by more than any stated margin, and it's otherwise too close to tell if one is within that margin. Signs are counted likewise. A percentage is null where the mean size is within the margin. Agreement between methods doesn't show that they're right.", "quantities": [{"quantity": "the specific resistance at 300 K, in fΩ m²", "methods_and_checks": [{"for": ["Cu (fcc)", "Mo (bcc)"], "about": "Plane-wave DFT, of one flat boundary in a small repeat, which r²SCAN relaxed from learned potentials' proposals. A resistance is from the Landauer transmission, and leaves out the perfect crystals' ballistic one. This method missed its lab check. As a share of what measured polycrystals show for each boundary crossed, which is itself uncertain by up to twofold, the median resistance of three to five clean general boundaries was about 110% in Al, 30% in Cu and 30% in Ni. Against less certain measurements it was about 110% in Ag, 50% in Au and 90% in Mo. In Zn the search gave too few boundaries to compare. Earlier studies by this method missed too, as real boundaries in bulk metals resisted more than the calculated ones. These energies haven't been compared with measurements."}, {"for": ["NiAl (CsCl type)", "RuAl (CsCl type)"], "about": "Plane-wave DFT, of one flat boundary in a small repeat, which r²SCAN relaxed from learned potentials' proposals. A resistance is from the Landauer transmission, and leaves out the perfect crystals' ballistic one. We found no usable measurement of the resistance of a boundary or fault in such a compound. On elemental metals' clean boundaries this method missed its lab check, as in earlier studies, since real polycrystals resisted up to several times as much. These energies haven't been compared with measurements."}], "members": [{"member": "Cu (fcc)", "note": "A candidate that r²SCAN put 0.04 J/m² (5%) lower was set aside, since even a grain's middle had left the crystal's sites. That gain may come only from the cell's two boundaries meeting, but between thicker grains this one may spread further. Atoms in the middle between the two boundaries lie up to 0.3 Å from the crystal's sites, so the junction is strained where it meets the perfect crystals, and a longer cell may give other values. In r²SCAN and PBEsol: a crystal's potential in the slab strays from its bulk's by over 0.15 eV somewhere, so the slab may be too short.", "r²SCAN": 0.17, "PBEsol": 0.17, "LAK": 0.175}, {"member": "Mo (bcc)", "r²SCAN": 1.08, "PBEsol": 1.02, "LAK": 1.15}, {"member": "NiAl (CsCl type)", "r²SCAN": 0.861, "PBEsol": 0.823, "LAK": 0.916}, {"member": "RuAl (CsCl type)", "note": "Fewer than two of the independent searches ended on a form that r²SCAN puts within 0.03 J/m² of this one, so a lower one may well exist.", "r²SCAN": 1.43, "PBEsol": 1.38, "LAK": 1.49}], "agreement": {"margin": 0.04, "all methods": {"on_each_member's_sign": {"agree": 4, "disagree": 0}, "on_each_pair's_order": {"agree": 6, "disagree": 0}}, "PBEsol against r²SCAN": {"on_each_member's_sign": {"agree": 4, "disagree": 0}, "on_each_pair's_order": {"agree": 6, "disagree": 0}, "mean_difference": -0.037, "mean_absolute_difference_as_percent_of_the_mean_size": 4.2, "mean_absolute_difference_in_changes_between_members_as_percent_of_their_mean_size": 4.8}, "LAK against r²SCAN": {"on_each_member's_sign": {"agree": 4, "disagree": 0}, "on_each_pair's_order": {"agree": 6, "disagree": 0}, "mean_difference": 0.0475, "mean_absolute_difference_as_percent_of_the_mean_size": 5.4, "mean_absolute_difference_in_changes_between_members_as_percent_of_their_mean_size": 5.0}}}, {"quantity": "the energy, in J/m²", "methods_and_checks": [{"for": ["Cu (fcc)", "Mo (bcc)"], "about": "Plane-wave DFT, of one flat boundary in a small repeat, which r²SCAN relaxed from learned potentials' proposals. A resistance is from the Landauer transmission, and leaves out the perfect crystals' ballistic one. This method missed its lab check. As a share of what measured polycrystals show for each boundary crossed, which is itself uncertain by up to twofold, the median resistance of three to five clean general boundaries was about 110% in Al, 30% in Cu and 30% in Ni. Against less certain measurements it was about 110% in Ag, 50% in Au and 90% in Mo. In Zn the search gave too few boundaries to compare. Earlier studies by this method missed too, as real boundaries in bulk metals resisted more than the calculated ones. These energies haven't been compared with measurements."}, {"for": ["NiAl (CsCl type)", "RuAl (CsCl type)"], "about": "Plane-wave DFT, of one flat boundary in a small repeat, which r²SCAN relaxed from learned potentials' proposals. A resistance is from the Landauer transmission, and leaves out the perfect crystals' ballistic one. We found no usable measurement of the resistance of a boundary or fault in such a compound. On elemental metals' clean boundaries this method missed its lab check, as in earlier studies, since real polycrystals resisted up to several times as much. These energies haven't been compared with measurements."}], "members": [{"member": "Cu (fcc)", "note": "A candidate that r²SCAN put 0.04 J/m² (5%) lower was set aside, since even a grain's middle had left the crystal's sites. That gain may come only from the cell's two boundaries meeting, but between thicker grains this one may spread further. Atoms in the middle between the two boundaries lie up to 0.3 Å from the crystal's sites, so the junction is strained where it meets the perfect crystals, and a longer cell may give other values. In r²SCAN and PBEsol: a crystal's potential in the slab strays from its bulk's by over 0.15 eV somewhere, so the slab may be too short.", "r²SCAN": 0.77, "PBEsol": 0.79, "RPBE": 0.62}, {"member": "Mo (bcc)", "r²SCAN": 2.25, "PBEsol": 2.2, "RPBE": 2.01}, {"member": "NiAl (CsCl type)", "r²SCAN": 1.16, "PBEsol": 1.06, "RPBE": 0.95}, {"member": "RuAl (CsCl type)", "note": "Fewer than two of the independent searches ended on a form that r²SCAN puts within 0.03 J/m² of this one, so a lower one may well exist.", "r²SCAN": 1.78, "PBEsol": 1.81, "RPBE": 1.61}], "agreement": {"margin": 0.03, "all methods": {"on_each_member's_sign": {"agree": 4, "disagree": 0}, "on_each_pair's_order": {"agree": 6, "disagree": 0}}, "PBEsol against r²SCAN": {"on_each_member's_sign": {"agree": 4, "disagree": 0}, "on_each_pair's_order": {"agree": 6, "disagree": 0}, "mean_difference": -0.025, "mean_absolute_difference_as_percent_of_the_mean_size": 3.4, "mean_absolute_difference_in_changes_between_members_as_percent_of_their_mean_size": 9.1}, "RPBE against r²SCAN": {"on_each_member's_sign": {"agree": 4, "disagree": 0}, "on_each_pair's_order": {"agree": 6, "disagree": 0}, "mean_difference": -0.193, "mean_absolute_difference_as_percent_of_the_mean_size": 12.9, "mean_absolute_difference_in_changes_between_members_as_percent_of_their_mean_size": 6.1}}}]}